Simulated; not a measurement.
{"formula": "TiCuSi", "space_group": "Pnma", "property": "phonon spectrum", "method": {"name": "harmonic phonons by finite displacements in r²SCAN", "program": "The DFT code for the forces and phonopy 4.13 for the interpolation, with our own scripts for the force constants and sums", "known_error": "In our tests on crystals that r²SCAN makes metals without moments, the entropy at 298 K was typically 2% from the measured one and at worst 13% too low (13 crystals), the highest optical frequency at Γ, without any longitudinal shift, typically 4% and at worst 14% (14), and the zone's boundary wasn't tested."}, "notes": ["The force constants are from frozen waves at 9 distinct wavevectors, on a superlattice that is at least 14 Å across.", "The electrons are smeared by 0.15 eV, which weakens any anomaly that comes from the Fermi surface.", "The sums over the modes are given whether or not the crystal survives to each temperature, and leave out anharmonicity, thermal expansion and the electrons' part.", "The k-points can move a metal's low modes far: in our tests a denser mesh raised one by half in one metal, and made a large imaginary one real in another.", "An instability that the Fermi surface causes between the calculated wavevectors could be missed, as could a weak one to a uniform strain.", "The Debye temperature is that of a Debye spectrum with the same mean frequency, and can lie far from the usual one, which rests on the sound waves.", "The dispersion's lines are in the reciprocal axes of the conventional cell, and run from Γ up to the wave that doubles the primitive cell. A point with * is interpolated, which is least sure for the lowest branches, and can make a real mode imaginary.", "Wavevectors q are in the reciprocal axes of the conventional cell."], "values": {"has_imaginary_modes": false, "highest_frequency_cm-1": 406, "optical_frequencies_at_gamma_cm-1": [98, 142, 143, 144, 147, 148, 163, 181, 193, 195, 197, 216, 221, 225, 227, 241, 243, 245, 248, 250, 261, 348, 348, 357, 357, 359, 368, 375, 376, 382, 385, 388, 404], "frequencies_at_zone_boundary_cm-1": {"q = (0, 0, 1/2)": [80, 80, 96, 96, 146, 146, 148, 148, 155, 155, 172, 172, 203, 203, 211, 211, 215, 215, 237, 237, 243, 243, 260, 260, 351, 351, 357, 357, 364, 364, 378, 378, 384, 384, 396, 396], "q = (1/2, 0, 0)": [84, 84, 103, 103, 137, 137, 144, 144, 155, 155, 188, 188, 201, 201, 217, 217, 218, 218, 233, 233, 234, 234, 261, 261, 347, 347, 355, 355, 361, 361, 377, 377, 385, 385, 396, 396], "q = (0, 1/2, 1/2)": [110, 110, 125, 125, 147, 147, 165, 165, 177, 177, 180, 180, 192, 192, 211, 211, 216, 216, 230, 230, 232, 232, 253, 253, 331, 331, 356, 356, 373, 373, 379, 379, 398, 398, 403, 403], "q = (0, 1/2, 0)": [110, 110, 142, 142, 151, 151, 156, 156, 166, 166, 181, 181, 196, 196, 209, 209, 216, 216, 228, 228, 234, 234, 252, 252, 334, 334, 351, 351, 369, 369, 378, 378, 400, 400, 405, 405], "q = (1/2, 1/2, 0)": [111, 111, 111, 111, 149, 149, 149, 149, 181, 181, 181, 181, 204, 204, 204, 204, 229, 229, 229, 229, 236, 236, 236, 236, 343, 343, 343, 343, 375, 375, 375, 375, 405, 405, 405, 405], "q = (1/2, 0, 1/2)": [114, 114, 124, 124, 126, 126, 138, 138, 149, 149, 181, 181, 211, 211, 217, 217, 225, 225, 228, 228, 237, 237, 247, 247, 344, 344, 357, 357, 364, 364, 379, 379, 388, 388, 393, 393], "q = (1/2, 1/2, 1/2)": [114, 114, 114, 114, 144, 144, 144, 144, 183, 183, 183, 183, 214, 214, 214, 214, 224, 224, 224, 224, 235, 235, 235, 235, 343, 343, 343, 343, 377, 377, 377, 377, 402, 402, 402, 402]}, "dispersion_cm-1": {"(ζ, 0, 0)": {"ζ = 0": [0, 0, 0, 98, 142, 143, 144, 147, 148, 163, 181, 193, 195, 197, 216, 221, 225, 227, 241, 243, 245, 248, 250, 261, 348, 348, 357, 357, 359, 368, 375, 376, 382, 385, 388, 404], "ζ = 1/4*": [48, 54, 86, 99, 136, 140, 142, 146, 150, 159, 183, 193, 198, 202, 214, 216, 224, 228, 233, 235, 241, 247, 256, 258, 347, 350, 352, 357, 361, 365, 376, 377, 382, 387, 390, 402], "ζ = 1/2": [84, 84, 103, 103, 137, 137, 144, 144, 155, 155, 188, 188, 201, 201, 217, 217, 218, 218, 233, 233, 234, 234, 261, 261, 347, 347, 355, 355, 361, 361, 377, 377, 385, 385, 396, 396]}, "(0, ζ, 0)": {"ζ = 0": [0, 0, 0, 98, 142, 143, 144, 147, 148, 163, 181, 193, 195, 197, 216, 221, 225, 227, 241, 243, 245, 248, 250, 261, 348, 348, 357, 357, 359, 368, 375, 376, 382, 385, 388, 404], "ζ = 1/4*": [81, 92, 95, 137, 141, 145, 147, 151, 160, 167, 175, 192, 199, 204, 205, 211, 211, 228, 236, 238, 239, 241, 246, 247, 347, 347, 348, 351, 362, 373, 373, 373, 395, 395, 398, 402], "ζ = 1/2": [110, 110, 142, 142, 151, 151, 156, 156, 166, 166, 181, 181, 196, 196, 209, 209, 216, 216, 228, 228, 234, 234, 252, 252, 334, 334, 351, 351, 369, 369, 378, 378, 400, 400, 405, 405]}, "(0, 0, ζ)": {"ζ = 0": [0, 0, 0, 98, 142, 143, 144, 147, 148, 163, 181, 193, 195, 197, 216, 221, 225, 227, 241, 243, 245, 248, 250, 261, 348, 348, 357, 357, 359, 368, 375, 376, 382, 385, 388, 404], "ζ = 1/4*": [44, 52, 80, 102, 128, 142, 147, 147, 147, 166, 178, 196, 196, 201, 210, 221, 221, 222, 232, 241, 242, 243, 259, 261, 348, 351, 356, 359, 361, 366, 376, 377, 383, 385, 391, 402], "ζ = 1/2": [80, 80, 96, 96, 146, 146, 148, 148, 155, 155, 172, 172, 203, 203, 211, 211, 215, 215, 237, 237, 243, 243, 260, 260, 351, 351, 357, 357, 364, 364, 378, 378, 384, 384, 396, 396]}}, "density_of_states": {"bin_width_cm-1": 25, "percent_of_modes": [0, 0, 1, 2, 6, 10, 7, 9, 14, 14, 3, 0, 0, 6, 11, 12, 4]}, "mean_frequency_cm-1": 246, "mean_frequency_by_element_cm-1": {"Ti": 227, "Cu": 179, "Si": 333}, "debye_temperature_of_the_mean_frequency_K": 473, "widest_gap_cm-1": 69, "branch_groups": [{"branches": 24, "range_cm-1": [0, 262], "kinetic_energy_percent": {"Cu": 46, "Ti": 45}}, {"branches": 12, "range_cm-1": [331, 406], "kinetic_energy_percent": {"Si": 82, "Ti": 10}}], "zero_point_energy_meV_per_atom": 45.8, "vibrational_free_energy_meV_per_atom": {"50 K": 46, "100 K": 44, "200 K": 32, "298 K": 12, "600 K": -93, "1000 K": -290}, "vibrational_entropy_J_per_K_mol_atoms": {"50 K": 1.1, "100 K": 5.7, "200 K": 16.2, "298 K": 24.5, "600 K": 40.7, "1000 K": 53.2}, "isochoric_heat_capacity_J_per_K_mol_atoms": {"50 K": 3.2, "100 K": 10.8, "200 K": 19.0, "298 K": 21.9, "600 K": 24.1, "1000 K": 24.6}, "isochoric_specific_heat_at_298_K_J_per_g_K": 0.471, "mean_on_site_force_constant_N_per_m": {"Ti": 156, "Cu": 139, "Si": 196}, "rms_displacement_along_one_axis_at_298_K_Å": {"Ti": 0.067, "Cu": 0.075, "Si": 0.069}, "rms_displacement_along_one_axis_at_0_K_Å": {"Ti": 0.041, "Cu": 0.041, "Si": 0.046}, "rms_displacement_by_axis_at_298_K_Å": {"Ti": {"a": 0.064, "b": 0.068, "c": 0.068}, "Cu": {"a": 0.081, "b": 0.074, "c": 0.069}, "Si": {"a": 0.07, "b": 0.065, "c": 0.073}}}, "structure": {"cell": {"a": 6.17, "b": 3.732, "c": 7.082}, "sites": [["Ti", "4c", 0.0174, 0.25, 0.1842], ["Cu", "4c", 0.1559, 0.25, 0.5688], ["Si", "4c", 0.2689, 0.25, 0.885]], "relaxed_in": "r²SCAN", "starting_structure": "a calculated one from the Materials Project"}, "ground_state": {"method": "r²SCAN", "program": "dft", "energy_above_hull_meV_per_atom": 0, "magnetic_order": "none"}, "notes_on_the_results": {"notes": ["The zone's boundary is listed only where a wave doubles the cell. The softest mode there has 57% of its kinetic energy on Cu, 26% on Ti and 17% on Si, and moves the atoms mostly along a. Cu moves furthest."]}, "run_times": {"this_property": ["r²SCAN single point, 69 runs: from 18 s (12 atoms, 720 k-points) to 5.9 min (48 atoms, 180 k-points) on 16 vCPUs (AMD EPYC), summing to 2.9 h.", "phonopy, phonon spectrum and thermal properties from given force constants (12 atoms): 1 s on 4 vCPUs (AMD EPYC).", "phonopy, phonon density of states from given force constants (12 atoms): 1 s on 4 vCPUs (AMD EPYC).", "phonopy, phonon dispersion from given force constants (12 atoms): 1 s on 4 vCPUs (AMD EPYC).", "Together these used 46 vCPU-hours."]}}